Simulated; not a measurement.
{"material": "amorphous SiO₂/largely crystalline HfO₂ with an oxide layer of 50% Ba and 50% Te", "family": "dipole layers between amorphous silica and largely crystalline hafnia", "design": {"dopant": "Te", "codopant": "Ba", "share": 50}, "added_cations_1e14_per_cm2": {"Ba": 3.63, "Te": 3.63}, "method": "Learned potentials made this structure. NEP89 quenched the two films, and PET-MAD relaxed them, and then, with every mass set to 25 u, melted the middle of the stack at 5000 K, held it at 3200 K for 4.5 ps, cooled it to 1400 K in 9 ps and then to 100 K, and relaxed it. r²SCAN at 500 eV (PAW, Γ point, dipole correction) then relaxed it for up to 12 steps, towards 0.12 eV/Å. Atoms tagged 0 stayed where the potentials put them, and those tagged 2 moved as one body. The undoped stacks' and crystalline oxides' values were calculated beforehand in the DFT code, with the same PAW files. A threshold shift is the vacuum step of a blank, which is the same stack with a layer of HfO₂, less this stack's.", "check_against_measurements": "This method missed its check: for six elements, differences between mean shifts were 0.32 V off, where 0.25 was allowed and predicting no change gives 0.44. That supports a large change's direction, and not its size. The other quantities are unchecked. No measured shift was compared for Ba. No measured shift was compared for Te.", "limits": "There is no silicon channel, gate metal or fixed charge, and the layer was put at the interface by hand. The potentials have no explicit long-range electrostatics. PET-MAD's energies favour large dipoles more than r²SCAN's do, so it probably exaggerates differences between layers. The slab's free faces can set its gap. The melt's height is fixed by an assumed volume for each oxide, which the added thickness mostly repeats.", "note": "This is one small glass. Its step scatters from glass to glass by 0.6 to 1.2 V, depending on the layer, so only the mean of many is a prediction. A state's shares are as the DFT code divides it among the atoms, and another division would give other shares.", "zero_of_the_shifts": "The blank only adds HfO₂ to HfO₂, which should shift nothing, yet its vacuum step lies 0.26 ± 0.05 V from that of the stack with no layer, for an unknown cause. So the zero of these shifts is unsure by about that much, and those from the blank were mostly more negative than the measured ones.", "threshold_shift_of_all_cells_V": {"mean": -1.042, "standard_error": 0.08, "cells": 127, "mean_from_the_stack_with_no_layer": -0.766}, "r2SCAN": {"vacuum_step_hafnia_less_silica_eV": -1.389, "slab_gap_eV": 3.319, "highest_filled_state_shares": {"O": 0.94, "Si": 0.03, "Hf": 0.0, "Ba": 0.02, "Te": 0.01}, "lowest_empty_state_shares": {"O": 0.43, "Si": 0.0, "Hf": 0.07, "Ba": 0.07, "Te": 0.44}, "threshold_shift_V": 0.621, "largest_force_left_eV_per_angstrom": 1.637, "dopants": {"Ba": {"effective_coordination_number": 5.22, "oxygen_bond_angstrom": 2.675, "share_of_its_oxygens_on_Si": 0.6, "share_of_its_oxygens_on_Hf": 0.3}, "Te": {"effective_coordination_number": 3.25, "oxygen_bond_angstrom": 1.911, "share_of_its_oxygens_on_Si": 0.21, "share_of_its_oxygens_on_Hf": 0.64}}, "Si_O_Si_bridges": 45, "oxygens_on_one_Si": 7, "O_O_bonds": 0}, "structure_from_the_learned_potentials": {"cell_angstrom": [10.5, 10.5, 30.0], "elements": "O Si Si O O Si Si O O Si O O O O O O Si Si O O O O O Si O O O O O Si O O Si Si Si O O O O O Si O Si O O Si O Si O O O O O O Si Si Si O Si O Si O O O O O Si Si Si O O O O O Hf O O O O O Hf O Hf O Hf O O O O Hf O O O O O Hf O Hf Hf O Hf O O Hf Hf O O O O Hf O O Hf O O Hf Hf O Hf Hf O Hf Hf O O O Hf O O O O Hf O Hf O O Hf Hf O O O O O O O O Ba Ba O Ba O O Te O O Te Te Te O Ba O O O O", "tags": "10001001011011011111001100001111101001110010110010011001110010110010011122221221212122121122222112222121121211221221121211111121211221122211111111111111111111111111", "positions_angstrom": [[9.99, 3.379, 13.184], [0.858, 0.258, 6.614], [0.683, 7.931, 6.266], [0.767, 7.976, 7.896], [7.569, 2.328, 12.705], [5.648, 7.048, 6.52], [1.409, 3.101, 6.679], [4.364, 6.256, 12.894], [6.904, 7.275, 5.468], [3.822, 1.394, 12.909], [1.291, 1.816, 10.55], [8.52, 2.298, 8.141], [5.101, 1.993, 12.084], [6.661, 10.308, 12.041], [2.857, 6.079, 7.985], [3.52, 0.004, 12.044], [3.746, 7.503, 13.805], [6.561, 1.42, 11.788], [7.743, 8.03, 11.041], [2.092, 8.892, 10.155], [10.346, 3.455, 6.42], [1.143, 9.414, 5.732], [4.676, 1.152, 17.189], [0.298, 0.544, 11.033], [4.306, 6.373, 5.864], [8.108, 4.556, 6.92], [7.948, 8.412, 7.553], [8.141, 2.042, 5.668], [9.549, 1.128, 11.809], [7.838, 2.759, 9.538], [8.507, 5.849, 12.2], [1.464, 4.699, 10.14], [4.871, 6.625, 11.405], [8.178, 8.204, 5.932], [6.492, 9.053, 11.036], [1.36, 10.481, 8.136], [1.685, 6.778, 5.738], [2.688, 2.46, 13.098], [6.322, 9.549, 9.513], [2.558, 8.12, 12.772], [8.206, 0.493, 6.222], [6.148, 6.028, 7.668], [9.073, 2.668, 12.125], [6.993, 0.261, 7.316], [2.93, 6.69, 14.957], [2.42, 9.36, 11.724], [1.627, 2.932, 8.266], [8.802, 3.104, 6.745], [10.268, 9.951, 9.91], [5.395, 8.51, 7.25], [6.852, 3.969, 9.171], [8.944, 3.305, 10.616], [3.642, 6.28, 10.421], [9.749, 0.4, 6.736], [2.838, 5.842, 6.392], [1.944, 3.106, 9.798], [7.753, 6.405, 10.886], [6.21, 5.868, 10.982], [6.639, 9.308, 7.985], [1.596, 1.596, 6.046], [8.85, 6.45, 13.723], [2.412, 4.269, 6.106], [5.128, 8.224, 11.356], [6.983, 1.6, 10.233], [9.667, 7.594, 5.742], [8.064, 9.692, 5.227], [2.922, 5.26, 9.436], [0.899, 9.18, 8.987], [7.376, 5.182, 8.237], [8.255, 6.035, 9.361], [8.296, 5.428, 14.938], [3.515, 3.702, 9.651], [4.584, 6.54, 22.962], [4.254, 8.289, 24.773], [3.105, 10.04, 24.347], [7.063, 4.79, 24.726], [5.982, 3.077, 19.082], [9.507, 8.293, 24.77], [7.106, 10.043, 22.767], [3.277, 8.288, 20.921], [0.442, 1.29, 23.24], [0.637, 6.412, 19.139], [5.698, 4.789, 23.248], [4.343, 5.094, 17.229], [3.108, 3.04, 24.344], [1.811, 4.795, 24.723], [8.463, 1.256, 20.952], [7.111, 6.534, 22.765], [3.214, 4.813, 20.804], [7.449, 9.965, 20.606], [4.582, 3.04, 22.954], [4.58, 10.043, 22.962], [9.833, 6.544, 22.957], [1.809, 1.29, 24.713], [9.506, 4.795, 24.773], [2.201, 10.052, 20.68], [3.272, 1.288, 20.898], [8.362, 6.54, 24.35], [5.696, 1.292, 23.252], [9.504, 1.286, 24.768], [8.36, 3.041, 24.355], [3.504, 2.984, 19.087], [1.856, 3.044, 22.76], [2.138, 3.045, 20.627], [4.676, 4.728, 19.344], [7.112, 3.041, 22.769], [4.445, 7.993, 17.239], [9.832, 3.044, 22.965], [0.694, 1.279, 21.156], [9.924, 1.374, 19.563], [9.826, 10.04, 22.952], [7.065, 8.29, 24.719], [9.93, 4.693, 19.409], [1.856, 10.037, 22.76], [1.86, 6.54, 22.76], [7.304, 3.01, 20.62], [7.298, 6.486, 20.651], [4.251, 1.295, 24.773], [4.713, 1.305, 19.355], [3.108, 6.539, 24.348], [0.702, 4.798, 21.121], [4.74, 8.303, 19.434], [2.014, 6.56, 20.64], [0.71, 3.079, 19.176], [8.713, 2.927, 19.05], [9.085, 10.067, 19.067], [0.447, 4.794, 23.246], [8.602, 6.405, 18.978], [1.813, 8.292, 24.717], [0.988, 8.684, 17.537], [0.717, 8.436, 20.79], [8.36, 10.039, 24.349], [7.062, 1.294, 24.728], [9.889, 8.112, 19.049], [6.008, 8.293, 21.12], [4.253, 4.786, 24.767], [0.446, 8.294, 23.242], [5.694, 8.291, 23.248], [8.262, 7.916, 14.059], [5.955, 1.289, 21.034], [5.943, 4.743, 21.092], [3.561, 10.008, 19.086], [5.914, 6.517, 19.204], [9.072, 7.759, 16.903], [8.508, 8.194, 20.653], [1.209, 0.376, 18.969], [6.446, 9.315, 15.759], [9.272, 2.777, 15.582], [10.456, 6.477, 13.834], [1.689, 4.809, 13.004], [8.475, 4.744, 20.847], [4.475, 0.97, 14.424], [1.779, 10.372, 17.23], [1.026, 10.116, 12.163], [3.388, 6.602, 19.113], [8.186, 6.074, 16.873], [3.174, 6.576, 17.03], [5.167, 2.229, 15.743], [6.921, 1.626, 15.661], [0.094, 8.8, 14.606], [4.752, 8.568, 14.303], [0.333, 0.694, 16.352], [6.116, 9.938, 19.095], [9.582, 4.838, 17.232]]}, "structure_after_r2SCAN": {"cell_angstrom": [10.5, 10.5, 30.0], "elements": "O Si Si O O Si Si O O Si O O O O O O Si Si O O O O O Si O O O O O Si O O Si Si Si O O O O O Si O Si O O Si O Si O O O O O O Si Si Si O Si O Si O O O O O Si Si Si O O O O O Hf O O O O O Hf O Hf O Hf O O O O Hf O O O O O Hf O Hf Hf O Hf O O Hf Hf O O O O Hf O O Hf O O Hf Hf O Hf Hf O Hf Hf O O O Hf O O O O Hf O Hf O O Hf Hf O O O O O O O O Ba Ba O Ba O O Te O O Te Te Te O Ba O O O O", "tags": "10001001011011011111001100001111101001110010110010011001110010110010011122221221212122121122222112222121121211221221121211111121211221122211111111111111111111111111", "positions_angstrom": [[9.85, 3.285, 13.24], [0.858, 0.258, 6.614], [0.683, 7.931, 6.266], [0.767, 7.976, 7.896], [7.508, 2.212, 12.747], [5.648, 7.048, 6.52], [1.409, 3.101, 6.679], [4.344, 6.292, 12.935], [6.904, 7.275, 5.468], [3.489, 1.651, 12.286], [0.995, 1.759, 10.267], [8.52, 2.298, 8.141], [5.06, 2.053, 12.013], [6.606, 10.291, 12.019], [2.857, 6.079, 7.985], [3.402, 0.144, 11.624], [3.533, 7.481, 13.783], [6.485, 1.395, 11.75], [7.73, 8.058, 10.884], [2.053, 8.826, 10.09], [10.346, 3.455, 6.42], [1.143, 9.414, 5.732], [3.306, 1.155, 16.759], [0.18, 0.528, 10.89], [4.306, 6.373, 5.864], [8.108, 4.556, 6.92], [7.948, 8.412, 7.553], [8.141, 2.042, 5.668], [9.43, 1.019, 11.781], [7.818, 2.751, 9.525], [8.616, 5.835, 12.035], [1.507, 4.68, 10.115], [4.835, 6.617, 11.433], [8.178, 8.204, 5.932], [6.436, 9.029, 11.0], [1.36, 10.481, 8.136], [1.685, 6.778, 5.738], [2.49, 2.796, 11.669], [6.253, 9.577, 9.496], [2.562, 8.175, 12.594], [8.206, 0.493, 6.222], [6.148, 6.028, 7.668], [9.008, 2.574, 12.123], [6.993, 0.261, 7.316], [2.448, 6.572, 14.644], [2.366, 9.401, 11.589], [1.627, 2.932, 8.266], [8.802, 3.104, 6.745], [10.181, 9.845, 9.859], [5.395, 8.51, 7.25], [6.852, 3.969, 9.171], [8.887, 3.261, 10.657], [3.641, 6.257, 10.425], [9.749, 0.4, 6.736], [2.838, 5.842, 6.392], [2.026, 3.054, 9.873], [7.738, 6.425, 10.807], [6.21, 5.896, 11.013], [6.639, 9.308, 7.985], [1.596, 1.596, 6.046], [8.447, 6.578, 13.573], [2.412, 4.269, 6.106], [5.092, 8.22, 11.356], [6.958, 1.597, 10.221], [9.667, 7.594, 5.742], [8.064, 9.692, 5.227], [2.947, 5.237, 9.404], [0.899, 9.18, 8.987], [7.376, 5.182, 8.237], [8.269, 6.033, 9.314], [7.702, 5.534, 14.622], [3.583, 3.727, 9.457], [2.849, 6.468, 22.601], [2.519, 8.217, 24.412], [1.37, 9.968, 23.986], [5.328, 4.718, 24.366], [4.267, 3.01, 18.74], [7.772, 8.22, 24.409], [5.371, 9.971, 22.406], [1.548, 8.219, 20.553], [-1.293, 1.218, 22.88], [-1.119, 6.348, 18.876], [3.964, 4.717, 22.887], [2.774, 5.004, 16.915], [1.374, 2.967, 23.984], [0.076, 4.723, 24.362], [6.747, 1.172, 20.617], [5.376, 6.462, 22.404], [1.489, 4.749, 20.436], [5.73, 9.888, 20.282], [2.847, 2.968, 22.593], [2.845, 9.97, 22.601], [8.098, 6.471, 22.596], [0.074, 1.218, 24.352], [7.771, 4.723, 24.412], [0.463, 9.993, 20.327], [1.552, 1.221, 20.539], [6.627, 6.468, 23.989], [3.962, 1.22, 22.891], [7.769, 1.214, 24.408], [6.625, 2.969, 23.994], [1.77, 2.904, 18.708], [0.121, 2.972, 22.4], [0.403, 2.971, 20.264], [2.951, 4.66, 18.999], [5.377, 2.968, 22.408], [2.876, 7.993, 16.97], [8.097, 2.972, 22.604], [-1.03, 1.2, 20.793], [8.182, 1.3, 19.217], [8.091, 9.968, 22.591], [5.33, 8.217, 24.358], [8.201, 4.618, 19.106], [0.121, 9.965, 22.399], [0.126, 6.467, 22.399], [5.578, 2.946, 20.282], [5.579, 6.405, 20.292], [2.516, 1.222, 24.412], [2.999, 1.261, 19.009], [1.373, 6.467, 23.987], [-1.003, 4.689, 20.765], [3.0, 8.218, 19.088], [0.322, 6.493, 20.27], [-1.02, 2.986, 18.812], [6.982, 2.858, 18.732], [7.313, 10.008, 18.656], [-1.288, 4.722, 22.885], [6.856, 6.296, 18.575], [0.078, 8.22, 24.356], [-0.584, 8.556, 17.403], [-1.009, 8.394, 20.477], [6.625, 9.967, 23.988], [5.327, 1.222, 24.367], [8.185, 8.018, 18.733], [4.289, 8.243, 20.758], [2.518, 4.714, 24.407], [-1.289, 8.221, 22.881], [3.959, 8.219, 22.888], [7.524, 7.88, 13.477], [4.229, 1.216, 20.667], [4.22, 4.665, 20.731], [1.847, 9.966, 18.71], [4.17, 6.449, 18.892], [7.499, 7.752, 16.634], [6.788, 8.12, 20.298], [-0.508, 0.339, 18.59], [5.411, 9.669, 16.298], [8.183, 2.828, 15.338], [9.986, 6.904, 13.958], [1.052, 5.199, 12.754], [6.747, 4.682, 20.533], [3.313, 1.497, 13.96], [0.148, 10.179, 16.953], [0.977, 10.155, 12.04], [1.643, 6.531, 18.675], [6.805, 6.032, 16.375], [1.759, 6.542, 16.524], [3.962, 2.435, 15.552], [5.7, 1.821, 15.53], [-1.23, 9.511, 13.666], [4.377, 8.534, 14.562], [-1.265, 0.469, 15.965], [4.415, 9.875, 18.743], [8.076, 4.778, 16.987]]}, "run_times": ["melt and quench of 2 cells with the learned potential PET-MAD, 64 runs (164 atoms): 2,436 to 5,922 s each on 4 vCPUs (AMD EPYC, Intel Xeon).", "r²SCAN relaxation, 127 runs (164 atoms): 134 to 1,048 s each on 16 vCPUs (AMD EPYC, Intel Xeon).", "HSE06 single point, 4 runs (164 atoms): 400 to 877 s each on 16 vCPUs (AMD EPYC, Intel Xeon)."]}